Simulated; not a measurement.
{"formula": "BaZn2Sn2O7", "space_group": "I4/mmm", "property": "band gap under pressure", "method": {"name": "r²SCAN, from cells of slightly less and more volume with the shape and atoms relaxed, at 0 K", "program": "dft", "known_error": "In our tests of r²SCAN on nine mostly stiff crystals without moments, the gap's dE/d ln V was on average 1.0 eV from the measured one and its dE/dP 7 meV per GPa, though a soft crystal's error per GPa can be many times that."}, "notes": ["The slopes leave out spin–orbit coupling, which can change them.", "The remaining notes are on the crystal's structure and ground state.", "The gap of an oxide of Zn, Cd, In or tetravalent Sn in r²SCAN is often half the real one."], "caution": "Some of these results are doubtful; see the notes after them.", "structure": {"cell": {"a": 4.156, "c": 17.29}, "sites": [["Ba", "2a", 0, 0, 0], ["Zn", "4d", 0, 0.5, 0.25], ["Sn", "4e", 0, 0, 0.3831], ["O", "2b", 0, 0, 0.5], ["O", "4e", 0, 0, 0.2649], ["O", "8g", 0, 0.5, 0.1212]], "relaxed_in": "r²SCAN", "starting_structure": "a calculated one from the Alexandria database"}, "values": {"gap_slope_with_pressure_meV_per_GPa": null, "gap_slope_with_log_volume_eV": null, "least_direct_gap_slope_with_log_volume_eV": -10.6, "hydrostatic_bulk_modulus_GPa": 162}, "ground_state": {"method": "r²SCAN", "program": "dft", "energy_above_hull_meV_per_atom": 75, "band_gap_eV": 1.83, "band_gap_with_spin_orbit_eV": 1.83, "magnetic_order": "none"}, "notes_on_the_results": {"notes": ["With 2% less and more volume (steps of 0.02 in ln V), and the shape and atoms relaxed, the pressure changes by +3.39 and −3.10 GPa, which is a bulk modulus of 162 GPa. Each 1% of volume changes a by 0.30% and c by 0.40%.", "The r²SCAN gap changes by +130 meV when squeezed and by −205 meV when stretched. Those make no single slope. The squeezed side alone gives a dE/d ln V of −6.48 eV and the stretched side −10.27, and neither counts as a result.", "The least direct gap changes by +213 meV when squeezed and by −211 meV when stretched, so its dE/d ln V is −10.59 eV and its dE/dP is 65.3 meV per GPa."]}, "run_times": {"this_property": ["r²SCAN relaxation in a fixed cell, 5 runs (12 atoms, 243 k-points): from 6 s (1 step) to 10 s (4 steps) on 16 vCPUs (AMD EPYC), summing to 38 s.", "r²SCAN single point with band energies, 3 runs (12 atoms, 64 k-points, bands at 40 k-points): 10 s each on 4 vCPUs (AMD EPYC), summing to 30 s.", "Together these used 12 vCPU-minutes."]}}